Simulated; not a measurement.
{"formula": "TlBiS2", "space_group": "R-3m", "property": "lattice thermal conductivity", "of": {"temperature_K": 300}, "method": {"name": "the phonons' Boltzmann equation with three-phonon, four-phonon and isotope scattering, and wave-like tunnelling between branches, on forces from r²SCAN+rVV10", "program": "The DFT code, phono3py 4.13 and FourPhonon 1.3, with our own scripts for the force constants", "known_error": "In our test of r²SCAN near 300 K on 7 crystals with such strongly damped phonons, it was typically a factor of 1.4 from the measured value, and mostly too low."}, "notes": ["The conductivity is a mean over directions, for the perfect lattice as it is at 0 K, whether or not that survives to this temperature.", "The force constants were fitted to the forces in 108 randomly displaced supercells, with Born charges found by perturbation theory with r²SCAN.", "The strongest bonds set the cubic forces' share, which says little of a loosely held atom.", "The carriers' medians are weighted by the heat that each mode carries, and that of the free path needn't be the product of the other two. These medians follow whichever modes still carry the heat, so more scattering can raise them.", "Branches are counted from the lowest at each wavevector.", "The phonons' mesh has 3,969 wavevectors, and a listed mode's share of the heat is that of all its equivalent wavevectors together. The modes nearest Γ also stand for the longer waves that the mesh misses, so their shares, and those of the lowest frequencies, depend on the mesh. The four-phonon rates are sampled at random, so the lifetime and share of a mode that is scattered mostly that way can be far off.", "Tunnelling between branches is in the conductivity, and is left out of the shares of the heat and of the medians.", "The grains' walls are taken to scatter every phonon. The values by axis within one grain have the bulk crystal's tunnelling.", "Wavevectors q are in the reciprocal axes of the conventional cell.", "The vibrations are calculated without spin–orbit coupling, which can shift them with such heavy atoms.", "The remaining notes are on the crystal's structure and ground state.", "The ground state's two gaps alone don't show whether spin–orbit coupling has inverted the bands.", "Without spin–orbit coupling, the gap in r²SCAN+rVV10 of a compound of Pb, Bi or Po can be far wider than the real one, as it is in PbTe and Bi₂Te₃.", "With spin–orbit coupling a gap in r²SCAN+rVV10 is usually too narrow, unless the bands are inverted, so it needn't be nearer the real one than the gap without."], "caution": "Some of these results are doubtful; see the notes after them.", "values": {"conductivity_W_per_m_K": 1.2, "conductivity_by_axis_W_per_m_K": {"a": 1.4, "b": 1.4, "c": 1.0}, "isotopically_pure_conductivity_W_per_m_K": 1.2, "conductivity_in_100_nm_grains_W_per_m_K": 1.1, "conductivity_by_axis_within_one_100_nm_grain_W_per_m_K": {"a": 1.2, "b": 1.2, "c": 0.84}, "frequency_below_which_heat_is_carried_in_100_nm_grains_cm-1": {"50%": 46, "90%": 168}, "percent_of_heat_by_the_lowest_three_branches_in_100_nm_grains": 48, "lattice_thermal_diffusivity_mm2_per_s": 0.83, "isochoric_heat_capacity_MJ_per_m3_K": 1.49, "heat_carriers": {"median_free_path_nm": 4.1, "median_speed_km_per_s": 1.6, "median_lifetime_ps": 4.2, "percent_of_heat_capacity_that_carries_half_the_heat": 5.4}, "frequency_below_which_heat_is_carried_cm-1": {"50%": 36, "90%": 161}, "percent_of_heat_by_frequency_cm-1": {"0 to 20": 24, "20 to 40": 29, "40 to 60": 10, "60 to 80": 9, "80 to 100": 4, "100 to 120": 3, "120 to 140": 7, "140 to 160": 5, "160 to 180": 5, "180 to 200": 3, "over 200": 3}, "percent_of_heat_by_branch": {"1": 24, "2": 17, "3": 14, "4": 3, "5": 10, "6": 6, "7 to 12": 25}, "modes_that_carry_the_most_heat": [{"branch": 3, "at": "q = (1/21, 0, 0)", "equivalent_wavevectors": 6, "frequency_cm-1": 15, "speed_km_per_s": 3.4, "lifetime_ps": 29, "percent_of_heat": 3.2}, {"branch": 2, "at": "q = (1/21, 0, 0)", "equivalent_wavevectors": 6, "frequency_cm-1": 9, "speed_km_per_s": 2.0, "lifetime_ps": 55, "percent_of_heat": 2.2}, {"branch": 2, "at": "q = (1/21, 0, 1/3)", "equivalent_wavevectors": 6, "frequency_cm-1": 11, "speed_km_per_s": 1.7, "lifetime_ps": 75, "percent_of_heat": 2.1}, {"branch": 1, "at": "q = (0, 1/21, 1/3)", "equivalent_wavevectors": 6, "frequency_cm-1": 11, "speed_km_per_s": 1.6, "lifetime_ps": 75, "percent_of_heat": 2.0}, {"branch": 3, "at": "q = (0, 1/21, 1/3)", "equivalent_wavevectors": 6, "frequency_cm-1": 20, "speed_km_per_s": 2.9, "lifetime_ps": 20, "percent_of_heat": 1.6}, {"branch": 3, "at": "q = (0, 0, 1/3)", "equivalent_wavevectors": 2, "frequency_cm-1": 15, "speed_km_per_s": 2.9, "lifetime_ps": 41, "percent_of_heat": 1.5}, {"branch": 2, "at": "q = (1/21, 1/21, 1/3)", "equivalent_wavevectors": 12, "frequency_cm-1": 16, "speed_km_per_s": 1.8, "lifetime_ps": 25, "percent_of_heat": 1.3}, {"branch": 1, "at": "q = (1/21, 0, 1/3)", "equivalent_wavevectors": 6, "frequency_cm-1": 10, "speed_km_per_s": 1.3, "lifetime_ps": 76, "percent_of_heat": 1.3}], "heat_capacity_weighted_anharmonic_linewidth_percent_of_frequency": 7.3, "cubic_forces_at_classical_thermal_displacements_percent_of_harmonic": 23, "four_phonon_percent_of_heat_carrying_phonons_scattering": 19, "tunnelling_percent_of_conductivity": 19}, "measured": ["Measured: thermal conductivity 0.875 W/(m K) (300 K)."], "structure": {"cell": {"a": 4.095, "c": 22.098}, "sites": [["Tl", "3a", 0, 0, 0], ["Bi", "3b", 0, 0, 0.5], ["S", "6c", 0, 0, 0.2376]], "relaxed_in": "r²SCAN+rVV10", "starting_structure": "a measured one from the Crystallography Open Database"}, "ground_state": {"method": "r²SCAN+rVV10", "program": "dft", "energy_above_hull_meV_per_atom": 0, "magnetic_order": "none"}, "notes_on_the_results": {"notes": ["The conductivity would be 23% higher without four-phonon scattering, and 1% lower in the relaxation-time approximation.", "Our own correction for the longest sound waves, which phono3py's mesh samples poorly, gives 6% of the conductivity.", "Tunnelling isn't calculated again for the mean values without four-phonon scattering, with one isotope of each element and in grains, but is held at 0.23 W/(m K).", "By the fitted force constants, the lowest optical mode at Γ is 42 cm⁻¹, moving the atoms mostly perpendicular to c, with 55% of its kinetic energy on Tl and 42% on Bi; and the lowest mode of the waves that double the cell, at q = (0, 0, 3/2), is 30 cm⁻¹, moving the atoms mostly perpendicular to c, with 92% of its kinetic energy on Bi. Under 40 cm⁻¹ the fit can be off by tens of cm⁻¹, and can hide a weak instability.", "At 300 K its phonons are strongly damped. Heat then also shifts their frequencies, which is left out, and can change the value by a third or more.", "A separate calculation of its harmonic spectrum, by frozen waves, found no imaginary mode at its own wavevectors."]}, "run_times": {"this_property": ["Drawing of randomly displaced supercells: 1 s on 4 vCPUs (Intel Xeon).", "r²SCAN+rVV10 single point, 56 runs: from 6 s (20 atoms, 18 k-points) to 23 s (32 atoms, 24 k-points) on 16 vCPUs (AMD EPYC), summing to 11 min.", "r²SCAN+rVV10 single point, 56 runs: from 8 s (16 atoms, 2×2×2 k-mesh) to 24 s (28 atoms, 2×2×2 k-mesh) on 4 vCPUs (AMD EPYC), summing to 15 min.", "r²SCAN DFPT permittivity and Born charges with their ground state (4 atoms, 392 k-points, further k-points of its own for the field's response): 15 s on 16 vCPUs (AMD EPYC).", "phono3py and FourPhonon, phonon Boltzmann transport with three-phonon scattering and randomly sampled four-phonon processes, after a fit of force constants to given forces (4 atoms, 3,969 three-phonon q-points): 4.5 min on 16 vCPUs (Intel Xeon).", "Together these used 5.1 vCPU-hours."]}}